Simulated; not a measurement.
{"formula": "Li7NbO6", "space_group": "R3", "property": "point defect", "of": {"defect": "W on Nb's site"}, "method": {"name": "r²SCAN supercell at one k-point, searched from several starting structures in PBEsol, relaxed in VASP, given its energies by single points in our DFT code, corrected for its size, and set against HSE06's band edges", "program": "VASP 6.6.1 for the supercells' structures, with our DFT code for their energies, our DFT code for the band edges and the permittivity, and pydefect 0.10.1 for the correction", "known_error": "Twenty donors' levels were 0.15 eV from measured ones on average, but the seven deeper than 0.1 eV were 0.4 off and the worst 1.4; formation energies were 0.5 eV off for Schottky and Frenkel pairs, nearly all in halides, and a like calculation of neutral oxygen vacancies was 0.8 eV off. All those tests but the oxygen vacancies' had VASP's energies for the supercells, and not our DFT code's. The cells weren't relaxed again in our DFT code, which would usually change the energies only slightly. A capture's relaxation and emission peak are more sensitive to that."}, "notes": ["Charges from +1 to −1 were calculated, in a supercell of 84 atoms whose images lie 9.7 Å apart. There, at one mean-value k-point, away from Γ, VASP relaxed eleven defect structures with PBEsol, and then, with r²SCAN, the best at each charge that the defect held. A relaxation stops, often at its first step in the second functional, once it is predicted to gain under 4 meV more in the first or 8 meV in the second, and that gain is counted. One that runs out of steps may have up to 50 meV left. The size correction (after Kumagai and Oba) uses a static permittivity of 12.5 to 15.8 by axis.", "Where W has a partly filled d or f shell, its levels are less sure, since r²SCAN misplaces such a shell.", "Spin–orbit coupling is left out, though it is strong in the 5d shell of W, so any level or spin that involves that shell is less sure.", "The remaining notes are on the crystal's structure and ground state.", "In a wide-gap oxide of Ti, V, Nb, Ta, Mo or W, the gap in r²SCAN is typically 0 to 15% below the measured edge of absorption, by our tests."], "caution": "Some of these results are doubtful; see the notes after them.", "values": {"host_band_gap_eV": 5.36, "stable_charges": [1, 0, -1], "transition_levels": [{"charges": "+1/0", "above_valence_band_eV": 4.04, "below_conduction_band_eV": 1.32}, {"charges": "0/-1", "above_valence_band_eV": 4.87, "below_conduction_band_eV": 0.49}], "formation_energy_with_fermi_level_at_valence_band_top_eV": {"+1": -3.23, "0": 0.81, "-1": 5.68}, "formation_energy_with_fermi_level_in_mid_gap_eV": -0.55, "growth_for_these_energies": {"favours_the_defect": "most", "chemical_potentials_from_elements_at_0_K_eV": {"W": 0.0, "Nb": -2.12}, "in_equilibrium_with": ["the phases into which the crystal would decompose, in its place", "elemental W", "solid Li₂O from the Materials Project", "solid Li₈Nb₂O₉ from the Materials Project", "solid Li₆WO₆ from OQMD"]}, "unpaired_electrons": {"+1": 0, "0": 1, "-1": 2}, "capture_of_a_carrier": {"charge_before": 0, "captures": "hole", "zero_phonon_line_eV": 4.04, "relaxation_energy_eV": 1.09, "mean_phonon_energy_meV": 88, "huang_rhys_factor": null, "classical_barrier_to_nonradiative_capture_eV": null, "emission_peak_if_radiative_eV": 2.95, "emission_width_at_300_K_eV": 0.76}}, "structure": {"cell": {"a": 5.516, "c": 14.576}, "sites": [["Li", "3a", 0, 0, 0], ["Li", "9b", 0.0065, 0.3886, 0.4619], ["Li", "9b", 0.0151, 0.7278, 0.5645], ["Nb", "3a", 0, 0, 0.3477], ["O", "9b", 0.0486, 0.6771, 0.095], ["O", "9b", 0.0549, 0.3531, 0.932]], "relaxed_in": "r²SCAN", "starting_structure": "a calculated one from the Materials Project"}, "ground_state": {"method": "r²SCAN", "program": "our DFT code", "energy_above_hull_meV_per_atom": 39, "magnetic_order": "none"}, "notes_on_the_results": {"notes": ["The perfect crystal gains by a distortion that a defect or a carrier set off in another calculation, so it is probably unstable at 0 K, and these numbers are for the undistorted form.", "Aligned by the mean electrostatic potential, HSE06's valence-band top lies 0.77 eV below r²SCAN's, and its conduction-band bottom 0.41 eV above r²SCAN's, whose gap is 4.19 eV with the supercell's settings. Unless it is said below, a deep level stays put while those edges move, so its depth changes by that edge's shift.", "The formation energies and levels are from single points in our DFT code with r²SCAN, at the same k-point, on the structures that VASP relaxed: the perfect cell's and the defect's at charges of +1, 0 and −1. The elements' energies are our DFT code's too, as the chemical potentials are. The structures, the spins, the orbitals that decide which states count and the relaxation that follows a capture are VASP's. So are r²SCAN's own gap and band edges above, and the energy by which the perfect crystal traps a carrier, which therefore compares only roughly with the energies here.", "At a charge of +1, it has 6 O at 1.93 to 1.96 Å, where Nb had 6 O at 1.98 to 2.03 Å. At a charge of 0, with one unpaired electron and 83% of the atoms' spin on one W, it has 6 O at 1.94 to 2.06 Å, where Nb had 6 O at 1.98 to 2.03 Å. At a charge of −1, with two unpaired electrons and 82% of the atoms' spin on one W, it has 6 O at 2.02 to 2.07 Å, where Nb had 6 O at 1.98 to 2.03 Å.", "These energies put the crystal 39 meV per atom above its competing phases of other formulas, so it is taken as level with them, which narrows the chemical potentials' range or fixes them.", "At a charge of 0 the defect can capture a hole from the valence-band top, which frees 4.04 eV. The atoms then move, by 1.1 amu^½ Å in mass-weighted distance, and give 1.09 eV to phonons, so the emission peaks at 2.95 eV. Of that relaxation, 0.47 eV is the correction for the cell's size, mostly for the ions' polarisation beyond it. The motion and its forces are only those within the cell. By the forces that set off that motion, the phonons' mean energy is 88 meV. That makes the band 0.73 eV wide at half its height in the cold, and 0.76 eV at 300 K. The classical barrier to capture and the Huang–Rhys factor are too sensitive to the small forces that were left on the initial structure to be given. Any error in HSE06's gap passes into these energies. Stiff modes rule the phonons' mean energy, so a Huang–Rhys factor made from it would be a lower bound. This isn't the light of a transition within W's own d or f shells, which wasn't calculated. The hole is taken from its band's edge, though by this method it first traps itself in this crystal, by 0.87 eV, which would lower the zero-phonon line by as much. In our tests in GaN, this method's emission peaks were 0.15 to 0.9 eV too low.", "O₂ is taken as no richer than at 1000 K and 1 bar, and all else is at 0 K. With the Fermi level less than 3.23 eV above the valence-band top its energy is below zero, so it would form until it had pushed the Fermi level back.", "By this method, the last electron at a charge of −1 is bound hardly more deeply, if at all, than one that traps itself in the perfect crystal, which gains 0.83 eV with its self-interaction avoided. So it may belong or pass to the host, and that charge may not be stable. Each charge's spin was chosen at a k-point that splits degenerate levels, and in PBEsol unless another came close there, so a higher one may be the true one. Only the nearest neighbours are listed, so longer bonds may be left out. In such a compound of Nb, HSE06's gap may be too wide as well as too narrow, and the levels' depths err with it. The edges' error also passes into the formation energies of charged states, and of those with a shallow or localised carrier."]}, "run_times": {"this_property": ["Our DFT code, r²SCAN single point (14 atoms, 4×4×4 k-mesh): 5 s on 4 vCPUs (Intel Xeon Platinum 8124M).", "Our DFT code, HSE06 single point with band energies (14 atoms, 50 k-points, bands at 4 k-points): 50 s on 16 vCPUs (Intel Xeon).", "Our DFT code, r²SCAN single point with band energies (14 atoms, 196 k-points, bands at 4 k-points): 6 s on 4 vCPUs (AMD EPYC 9R45).", "Our DFT code, r²SCAN DFPT Γ-point phonons, permittivity and Born charges with their ground state (14 atoms, 4×4×4 k-mesh, further k-points of its own for the field's response): 20 s on 16 vCPUs (AMD EPYC).", "pydefect, finite-size charge corrections, 13 runs: 2 to 3 s each on 4 vCPUs, summing to 33 s.", "Our DFT code, r²SCAN single point, 4 runs (84 atoms, 1 k-point): from 20 s to 58 s (spin-polarised) on 4 vCPUs (Intel Xeon), summing to 2.5 min.", "Its runs, timed or not, include those on the perfect crystal, and any on an element, but not those behind its hull of competing phases."]}}